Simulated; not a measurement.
{"formula": "La3Ni8Zn", "space_group": "R3m", "property": "Bader charges", "method": {"name": "r²SCAN, with Bader's analysis of the density", "program": "our DFT code", "known_error": "In our tests on over 100 crystals, our DFT code's and VASP's mean charges of an element differed by 0.01 e in the median, and by about 0.3 e at most, in perchlorates, where our DFT code's match a calculation with all the electrons."}, "notes": ["Sites are numbered by element in the order of the structure's list, and are given only where an element's atoms differ by 0.05 e or more.", "A Bader charge is not an oxidation state: in a salt it's usually smaller, and in an alloy it also counts how the atoms share the space.", "Our own script averages the atoms' charges, and gives any maximum of the density on a bond between two like atoms of a non-metal or metalloid to those atoms.", "Electrons between the atoms, as in an electride, count as an atom's unless the density has a maximum there."], "structure": {"cell": {"a": 5.039, "c": 24.964}, "sites": [["La", "3a", 0, 0, 0], ["La", "3a", 0, 0, 0.1282], ["La", "3a", 0, 0, 0.5158], ["Ni", "3a", 0, 0, 0.3171], ["Ni", "3a", 0, 0, 0.8186], ["Ni", "9b", 0.1689, 0.8311, 0.3987], ["Ni", "9b", 0.1679, 0.8321, 0.904], ["Zn", "3a", 0, 0, 0.6385]], "relaxed_in": "r²SCAN", "starting_structure": "a calculated one from the Alexandria database"}, "values": {"mean_charges_e": {"La": 1.19, "Ni": -0.45, "Zn": 0.06}, "charges_of_unlike_sites_e": {"La1": 1.22, "La2": 1.16, "La3": 1.17, "Ni1": -0.36, "Ni2": -0.54, "Ni3": -0.47, "Ni4": -0.44}, "mean_basin_volumes_Å3": {"La": 19.0, "Ni": 13.9, "Zn": 14.7}}, "ground_state": {"method": "r²SCAN", "program": "our DFT code", "energy_above_hull_meV_per_atom": 37, "magnetic_order": "none"}, "run_times": {"this_property": ["Our DFT code, r²SCAN single point with Bader charges (12 atoms, 500 k-points): 77 s on 4 vCPUs (AMD EPYC)."]}}